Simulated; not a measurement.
{"formula": "SrAu2Si", "space_group": "Cmcm", "property": "relaxed structure and formation energy", "method": {"name": "r²SCAN", "program": "our DFT code", "known_error": "On alloys and other crystals with few anions or none in our tests, it missed measured formation enthalpies by 0.05 eV per atom and volumes by 1.5% on average. Its competing phases and elements may have used any of our builds. Put on one zero, their energies agreed within 0.13 meV per atom in nine of ten, but about one magnetic run in fifty ended in another state."}, "notes": ["A learned potential took the relaxation's first steps, and DFT finished it. No distortion of lower symmetry was looked for, except any that an order of spins or orbitals brings, so the crystal may be unstable against one.", "The values with spin–orbit coupling rest on a further run, with no atom moved. All the others leave it out. In our tests on six compounds, our DFT code and VASP differed by 0.01 eV per atom on average in the coupling's effect on the formation energy.", "The hull is built from a list of measured and predicted phases of these elements, in the same method. Most of those were relaxed by a learned potential and then loosely by DFT, which in a few left the potential's cell as it was.", "In our tests the cohesive energies of 22 transition metals missed by 0.4 eV per atom on average, and a compound carries its elements' errors in proportion.", "The states at the Fermi level are averaged over about 0.1 eV.", "The formation energy is relative to fcc Sr (ferromagnetic in r²SCAN, unlike the real metal; the moments lower that metal by about 8 meV per Sr atom), fcc Au and diamond Si.", "Our list of phases has no other structure of this formula, so none was compared."], "values": {"formation_energy_eV_per_atom": -0.542, "energy_above_hull_meV_per_atom": 109, "cohesive_energy_eV_per_atom": 3.87, "band_gap_eV": 0.0, "states_at_fermi_level_per_eV_per_atom": 0.32, "unenhanced_sommerfeld_coefficient_mJ_per_K2_per_mol_of_atoms": 0.76, "density_g_per_cm3": 9.79, "volume_Å3_per_atom": 21.62, "magnetic_order": "none", "formation_energy_with_spin_orbit_eV_per_atom": -0.561, "band_gap_with_spin_orbit_eV": 0.0, "states_at_fermi_level_with_spin_orbit_per_eV_per_atom": 0.32, "dimensions_of_bonding": 3, "is_polar": false, "nearest_neighbours_Å": {"Au–Si": 2.48, "Sr–Si": 3.2}, "neighbours": {"Sr": "3 Si (1 at 3.20 and 2 at 3.27 Å), 10 Au (4 at 3.33, 4 at 3.42 and 2 at 3.68 Å) and 2 Sr at 3.73 Å", "Au": "3 Si (1 at 2.48 and 2 at 2.68 Å), 3 Au (1 at 2.82 and 2 at 3.03 Å) and 5 Sr (2 at 3.33, 2 at 3.42 and 1 at 3.68 Å)", "Si": "6 Au (2 at 2.48 and 4 at 2.68 Å) and 3 Sr (1 at 3.20 and 2 at 3.27 Å)"}, "lowest_mixture_of_other_formulas": [{"formula": "SrAu3Si", "space_group": "P4/nmm", "share_of_atoms": 0.625, "formation_energy_eV_per_atom": -0.606, "structure_is_by_analogy": true}, {"formula": "Sr2AuSi3", "space_group": "Fmmm", "share_of_atoms": 0.25, "formation_energy_eV_per_atom": -0.692, "structure_is_from": "OQMD"}, {"formula": "SrAu2", "space_group": "Imma", "share_of_atoms": 0.125, "formation_energy_eV_per_atom": -0.793, "structure_is_from": "the Materials Project"}], "energy_above_that_mixture_meV_per_atom": 109}, "structure": {"cell": {"a": 4.203, "b": 11.411, "c": 7.211}, "sites": [["Sr", "4c", 0, 0.0414, 0.25], ["Au", "8f", 0, 0.3393, 0.0547], ["Si", "4c", 0, 0.7609, 0.25]], "relaxed_in": "r²SCAN", "before_relaxation": {"source": "a calculated one from the Alexandria database", "space_group": "Cmcm", "cell": {"a": 4.274, "b": 11.283, "c": 7.271}, "sites": [["Sr", "4c", 0, 0.0457, 0.25], ["Au", "8f", 0, 0.3435, 0.0537], ["Si", "4c", 0, 0.7638, 0.25]]}}, "notes_on_the_results": {"notes": ["No lower state came from starting with parallel spins."]}, "run_times": {"relaxation_and_ground_state": ["The learned potential PET-MAD, first guess at the structure, which DFT may not use (8 atoms): 15 s on 4 vCPUs (AMD EPYC).", "Our DFT code, r²SCAN single point, 5 runs (8 atoms): from 8 s (48 k-points, spin-polarised) to 24 s (540 k-points) on 4 vCPUs, summing to 75 s.", "Our DFT code, r²SCAN relaxation, 2 runs (8 atoms): 7 s (240 k-points, 6 steps) and 9 s (540 k-points, 5 steps) on 16 vCPUs (AMD EPYC).", "Our DFT code, r²SCAN single point with band energies (8 atoms, 300 k-points, bands at 244 k-points): 7 s on 16 vCPUs (AMD EPYC).", "Our DFT code, r²SCAN single point with density of states (8 atoms, 108 k-points, 864-point k-mesh for the density of states): 16 s on 4 vCPUs (AMD EPYC).", "Our DFT code, r²SCAN+SOC single point with density of states (8 atoms, 108 k-points, 864-point k-mesh for the density of states): 23 s on 16 vCPUs (AMD EPYC).", "Together these used 19 vCPU-minutes."]}}